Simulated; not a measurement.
{"material": "amorphous SiO₂/largely crystalline HfO₂ with an oxide layer of 50% Mg and 50% Nb", "family": "dipole layers between amorphous silica and largely crystalline hafnia", "design": {"dopant": "Nb", "codopant": "Mg", "share": 50}, "added_cations_1e14_per_cm2": {"Mg": 3.63, "Nb": 3.63}, "method": "Learned potentials made this structure. NEP89 quenched the two films, and PET-MAD relaxed them, and then, with every mass set to 25 u, melted the middle of the stack at 5000 K, held it at 3200 K for 4.5 ps, cooled it to 1400 K in 9 ps and then to 100 K, and relaxed it. r²SCAN at 500 eV (PAW, Γ point, dipole correction) then relaxed it for up to 12 steps, towards 0.12 eV/Å. Atoms tagged 0 stayed where the potentials put them, and those tagged 2 moved as one body. The undoped stacks' and crystalline oxides' values were calculated beforehand in the DFT code, with the same PAW files. A threshold shift is the vacuum step of a blank, which is the same stack with a layer of HfO₂, less this stack's.", "check_against_measurements": "This method missed its check: for six elements, differences between mean shifts were 0.32 V off, where 0.25 was allowed and predicting no change gives 0.44. That supports a large change's direction, and not its size. The other quantities are unchecked. No measured shift was compared for Nb.", "limits": "There is no silicon channel, gate metal or fixed charge, and the layer was put at the interface by hand. The potentials have no explicit long-range electrostatics. PET-MAD's energies favour large dipoles more than r²SCAN's do, so it probably exaggerates differences between layers. The slab's free faces can set its gap. The melt's height is fixed by an assumed volume for each oxide, which the added thickness mostly repeats.", "note": "This is one small glass. Its step scatters from glass to glass by 0.6 to 1.2 V, depending on the layer, so only the mean of many is a prediction. A state's shares are as the DFT code divides it among the atoms, and another division would give other shares.", "zero_of_the_shifts": "The blank only adds HfO₂ to HfO₂, which should shift nothing, yet its vacuum step lies 0.26 ± 0.05 V from that of the stack with no layer, for an unknown cause. So the zero of these shifts is unsure by about that much, and those from the blank were mostly more negative than the measured ones. This layer's mean shift is negative from the blank and positive from the stack with no layer, so the calculation doesn't show which way it moves a threshold.", "threshold_shift_of_all_cells_V": {"mean": -0.062, "standard_error": 0.082, "cells": 128, "mean_from_the_stack_with_no_layer": 0.203}, "r2SCAN": {"vacuum_step_hafnia_less_silica_eV": -1.32, "slab_gap_eV": 3.52, "highest_filled_state_shares": {"O": 0.93, "Si": 0.01, "Hf": 0.05, "Nb": 0.0, "Mg": 0.01}, "lowest_empty_state_shares": {"O": 0.31, "Si": 0.01, "Hf": 0.03, "Nb": 0.65, "Mg": 0.0}, "threshold_shift_V": -0.205, "largest_force_left_eV_per_angstrom": 1.284, "dopants": {"Mg": {"effective_coordination_number": 3.92, "oxygen_bond_angstrom": 1.962, "share_of_its_oxygens_on_Si": 0.2, "share_of_its_oxygens_on_Hf": 0.73}, "Nb": {"effective_coordination_number": 4.57, "oxygen_bond_angstrom": 1.909, "share_of_its_oxygens_on_Si": 0.33, "share_of_its_oxygens_on_Hf": 0.44}}, "Si_O_Si_bridges": 43, "oxygens_on_one_Si": 10, "O_O_bonds": 0}, "structure_from_the_learned_potentials": {"cell_angstrom": [10.5, 10.5, 29.0], "elements": "O Si Si O O O Si O O O O Si O Si Si O Si Si O O O Si Si O O O O O O O O O Si O O O Si Si O O O Si O O O O Si O Si O Si O O O O Si O O Si Si O O Si Si O O Si O Si O O O Hf O O Hf O O Hf O O O Hf Hf Hf O O Hf O O Hf O O Hf O O O Hf O O O O O O Hf Hf O O O O O O O O O O O Hf Hf O O O O O O Hf Hf O O Hf O O Hf Hf Hf O O O O Hf O Hf Hf Hf O O O O Nb Nb Mg O Mg Mg O O O O O Nb Mg Nb O O O O", "tags": "1101111001111010111110111011011110010100000000110000011001111100100100001221221122211221221112221111111221112112122212211121221222112222211112211111111111111111111111", "positions_angstrom": [[1.709, 2.657, 9.612], [1.712, 7.926, 9.445], [0.545, 3.571, 8.926], [0.016, 2.156, 13.241], [0.038, 4.639, 10.066], [8.578, 2.873, 11.833], [4.684, 2.837, 12.71], [4.433, 6.752, 5.339], [5.133, 9.379, 5.835], [8.14, 9.55, 10.64], [4.86, 5.5, 9.581], [10.056, 6.115, 10.648], [8.839, 0.287, 12.814], [8.955, 9.348, 6.976], [4.945, 10.339, 13.515], [5.259, 4.156, 5.395], [1.398, 8.413, 16.112], [7.818, 9.654, 12.252], [2.845, 9.041, 16.461], [4.448, 2.04, 9.591], [7.365, 5.016, 12.466], [8.358, 6.497, 8.229], [3.551, 9.907, 11.105], [6.027, 2.718, 11.826], [3.406, 3.112, 11.729], [4.256, 7.725, 7.776], [8.717, 6.478, 9.799], [9.929, 6.095, 12.245], [6.817, 6.023, 8.153], [4.558, 1.43, 13.508], [8.26, 6.364, 15.318], [6.36, 10.098, 12.774], [5.585, 0.847, 9.449], [9.848, 2.943, 7.952], [9.446, 10.3, 8.19], [4.166, 6.871, 15.969], [4.066, 5.213, 5.773], [3.033, 2.195, 10.426], [5.896, 3.523, 7.805], [5.955, 1.586, 5.88], [10.474, 4.151, 5.662], [6.244, 3.152, 6.26], [1.408, 8.662, 8.013], [2.59, 8.597, 5.772], [10.284, 9.016, 6.05], [8.441, 7.936, 7.55], [7.263, 3.706, 11.526], [9.784, 1.086, 10.533], [6.064, 0.06, 6.494], [7.864, 3.404, 6.073], [1.165, 8.214, 6.48], [2.559, 4.74, 5.326], [1.379, 4.453, 7.829], [7.227, 1.115, 9.531], [2.649, 0.739, 11.012], [1.242, 4.994, 6.277], [0.971, 6.608, 6.308], [2.466, 6.512, 9.265], [9.49, 1.585, 12.089], [8.668, 0.259, 9.634], [5.018, 10.193, 10.453], [7.123, 4.141, 9.988], [9.262, 3.897, 6.737], [3.867, 6.323, 8.566], [2.712, 8.784, 10.359], [5.434, 0.229, 7.993], [4.122, 8.143, 6.178], [0.436, 7.461, 10.287], [6.134, 4.733, 8.867], [9.126, 5.378, 7.379], [7.634, 10.082, 6.336], [3.843, 5.244, 7.372], [9.119, 10.25, 16.416], [5.524, 7.727, 21.858], [5.523, 10.45, 21.664], [10.337, 2.266, 18.276], [9.023, 7.726, 21.856], [7.275, 5.241, 23.619], [7.541, 7.054, 17.255], [3.303, 4.294, 15.705], [9.026, 10.45, 21.665], [0.273, 2.8, 23.669], [9.023, 3.948, 23.246], [8.662, 4.718, 19.469], [0.46, 5.711, 16.702], [3.772, 5.241, 23.619], [9.022, 2.476, 21.856], [2.842, 3.602, 17.444], [3.773, 8.049, 23.671], [7.273, 2.799, 23.674], [9.168, 9.637, 19.623], [2.041, 1.796, 18.116], [7.351, 6.328, 19.932], [9.025, 9.197, 23.248], [0.274, 8.049, 23.671], [0.274, 10.492, 23.622], [4.899, 9.988, 15.083], [1.98, 7.58, 19.317], [8.07, 8.19, 12.9], [5.777, 6.597, 13.869], [9.253, 5.838, 17.782], [7.364, 8.947, 20.026], [8.747, 8.643, 17.756], [0.272, 5.242, 23.619], [2.024, 3.947, 23.246], [5.492, 5.641, 19.348], [7.592, 0.469, 15.612], [8.352, 3.355, 15.132], [7.273, 10.49, 23.622], [3.381, 9.142, 19.506], [4.112, 3.973, 18.995], [9.025, 5.201, 21.662], [3.692, 6.509, 20.024], [2.024, 10.45, 21.664], [5.524, 5.201, 21.663], [5.524, 2.476, 21.859], [6.811, 1.0, 19.909], [5.524, 3.948, 23.246], [7.273, 6.612, 22.146], [8.578, 3.231, 18.058], [6.537, 8.214, 15.953], [2.014, 5.358, 18.084], [2.024, 2.475, 21.856], [9.138, 0.569, 18.281], [3.774, 2.8, 23.672], [3.773, 1.361, 22.147], [5.564, 2.378, 19.221], [7.274, 8.049, 23.673], [2.023, 5.201, 21.663], [2.024, 9.197, 23.247], [10.474, 3.787, 19.632], [0.725, 3.643, 16.855], [0.273, 6.611, 22.145], [5.524, 9.197, 23.248], [0.272, 1.361, 22.146], [2.023, 7.727, 21.855], [3.773, 10.491, 23.622], [0.274, 9.428, 15.623], [0.337, 1.175, 20.048], [2.153, 0.294, 19.556], [1.022, 7.615, 17.521], [7.273, 1.361, 22.148], [3.773, 6.612, 22.145], [5.59, 9.627, 19.669], [4.95, 4.036, 13.731], [3.953, 1.23, 20.027], [0.72, 9.2, 19.55], [10.212, 1.53, 16.201], [7.577, 6.508, 13.599], [4.813, 8.554, 16.591], [0.875, 6.123, 13.508], [1.21, 7.051, 15.215], [7.184, 3.629, 16.744], [5.856, 0.82, 16.232], [6.727, 3.894, 19.744], [0.499, 6.501, 20.092], [2.83, 5.982, 13.331], [5.577, 7.682, 18.314], [0.208, 4.782, 14.787], [4.1, 5.589, 14.498], [1.559, 4.77, 19.914], [10.084, 2.986, 14.957], [5.287, 10.187, 17.757], [3.823, 9.522, 12.66], [5.622, 2.467, 17.231], [6.446, 5.336, 17.506]]}, "structure_after_r2SCAN": {"cell_angstrom": [10.5, 10.5, 29.0], "elements": "O Si Si O O O Si O O O O Si O Si Si O Si Si O O O Si Si O O O O O O O O O Si O O O Si Si O O O Si O O O O Si O Si O Si O O O O Si O O Si Si O O Si Si O O Si O Si O O O Hf O O Hf O O Hf O O O Hf Hf Hf O O Hf O O Hf O O Hf O O O Hf O O O O O O Hf Hf O O O O O O O O O O O Hf Hf O O O O O O Hf Hf O O Hf O O Hf Hf Hf O O O O Hf O Hf Hf Hf O O O O Nb Nb Mg O Mg Mg O O O O O Nb Mg Nb O O O O", "tags": "1101111001111010111110111011011110010100000000110000011001111100100100001221221122211221221112221111111221112112122212211121221222112222211112211111111111111111111111", "positions_angstrom": [[1.704, 2.681, 9.644], [1.705, 7.911, 9.433], [0.545, 3.571, 8.926], [0.061, 2.085, 13.118], [0.024, 4.64, 10.057], [8.563, 2.803, 11.817], [4.728, 2.771, 12.717], [4.433, 6.752, 5.339], [5.133, 9.379, 5.835], [8.125, 9.51, 10.552], [4.861, 5.498, 9.582], [10.041, 6.112, 10.63], [8.864, 0.203, 12.718], [8.955, 9.348, 6.976], [4.966, 10.253, 13.437], [5.259, 4.156, 5.395], [1.296, 8.418, 15.916], [7.821, 9.583, 12.165], [2.71, 8.965, 16.489], [4.423, 2.048, 9.584], [7.413, 5.014, 12.334], [8.358, 6.497, 8.229], [3.535, 9.895, 11.072], [6.024, 2.696, 11.767], [3.418, 3.062, 11.778], [4.256, 7.725, 7.776], [8.704, 6.484, 9.798], [9.947, 6.092, 12.235], [6.817, 6.023, 8.153], [4.61, 1.344, 13.478], [8.89, 6.4, 15.091], [6.357, 10.012, 12.671], [5.568, 0.863, 9.444], [9.848, 2.943, 7.952], [9.446, 10.3, 8.19], [4.087, 6.907, 15.798], [4.066, 5.213, 5.773], [3.023, 2.192, 10.449], [5.896, 3.523, 7.805], [5.955, 1.586, 5.88], [10.474, 4.151, 5.662], [6.244, 3.152, 6.26], [1.408, 8.662, 8.013], [2.59, 8.597, 5.772], [10.284, 9.016, 6.05], [8.441, 7.936, 7.55], [7.277, 3.67, 11.473], [9.784, 1.062, 10.459], [6.064, 0.06, 6.494], [7.864, 3.404, 6.073], [1.165, 8.214, 6.48], [2.559, 4.74, 5.326], [1.379, 4.453, 7.829], [7.213, 1.121, 9.525], [2.632, 0.723, 10.995], [1.242, 4.994, 6.277], [0.971, 6.608, 6.308], [2.457, 6.495, 9.248], [9.503, 1.521, 12.018], [8.642, 0.251, 9.596], [4.999, 10.2, 10.431], [7.15, 4.094, 9.93], [9.262, 3.897, 6.737], [3.867, 6.323, 8.566], [2.707, 8.766, 10.331], [5.434, 0.229, 7.993], [4.122, 8.143, 6.178], [0.435, 7.447, 10.279], [6.134, 4.733, 8.867], [9.126, 5.378, 7.379], [7.634, 10.082, 6.336], [3.843, 5.244, 7.372], [9.068, 10.277, 16.142], [5.233, 7.738, 21.678], [5.231, 10.461, 21.484], [10.059, 2.363, 18.085], [8.732, 7.738, 21.676], [6.984, 5.252, 23.439], [7.374, 7.411, 17.831], [3.245, 4.325, 15.583], [8.735, 10.461, 21.484], [-0.018, 2.811, 23.489], [8.732, 3.959, 23.066], [8.376, 4.739, 19.307], [-0.011, 5.875, 16.344], [3.481, 5.252, 23.439], [8.73, 2.487, 21.676], [2.493, 3.762, 17.264], [3.481, 8.06, 23.491], [6.982, 2.81, 23.494], [9.018, 9.861, 19.344], [1.737, 1.941, 18.014], [7.034, 6.379, 19.856], [8.734, 9.208, 23.068], [-0.017, 8.06, 23.49], [-0.017, 10.502, 23.441], [4.901, 9.843, 14.991], [1.735, 7.601, 19.027], [8.062, 8.119, 12.799], [6.093, 6.34, 14.125], [8.973, 6.019, 17.843], [7.18, 8.908, 19.414], [8.793, 8.775, 17.553], [-0.019, 5.252, 23.439], [1.733, 3.958, 23.065], [5.177, 5.594, 19.193], [7.516, 0.364, 15.28], [8.346, 3.576, 14.96], [6.982, 10.501, 23.441], [3.129, 9.201, 19.372], [3.937, 3.95, 18.676], [8.734, 5.212, 21.481], [3.373, 6.476, 19.856], [1.733, 10.461, 21.484], [5.233, 5.212, 21.483], [5.233, 2.487, 21.678], [6.611, 0.987, 19.786], [5.233, 3.958, 23.066], [6.982, 6.623, 21.965], [8.354, 3.344, 17.841], [6.509, 8.117, 16.159], [1.772, 5.484, 17.92], [1.733, 2.486, 21.676], [8.826, 0.72, 17.976], [3.482, 2.811, 23.492], [3.482, 1.372, 21.967], [5.388, 2.349, 18.96], [6.983, 8.06, 23.493], [1.731, 5.212, 21.482], [1.732, 9.208, 23.066], [10.189, 3.808, 19.525], [0.372, 3.81, 16.691], [-0.019, 6.622, 21.965], [5.233, 9.208, 23.068], [-0.019, 1.372, 21.966], [1.732, 7.738, 21.674], [3.482, 10.502, 23.442], [0.254, 9.484, 15.381], [-0.032, 1.129, 19.84], [1.898, 0.351, 19.377], [0.691, 7.62, 17.248], [6.981, 1.372, 21.967], [3.482, 6.623, 21.965], [5.264, 9.633, 19.491], [5.056, 3.891, 13.809], [3.731, 1.24, 19.824], [0.513, 9.289, 19.223], [10.108, 1.589, 16.023], [7.847, 6.408, 13.544], [4.732, 8.513, 16.513], [1.104, 6.094, 13.309], [1.185, 7.077, 14.985], [7.014, 3.876, 16.522], [5.861, 0.798, 16.08], [6.456, 3.886, 19.592], [0.277, 6.618, 19.914], [3.076, 5.944, 13.144], [5.172, 7.764, 18.361], [0.427, 4.684, 14.468], [4.221, 5.531, 14.429], [1.222, 4.89, 19.716], [10.046, 3.039, 14.753], [5.102, 10.28, 17.64], [3.808, 9.466, 12.612], [5.682, 2.473, 17.018], [6.312, 5.549, 17.464]]}, "run_times": ["melt and quench of 2 cells with the learned potential PET-MAD, 64 runs (166 atoms): 3,460 to 5,289 s each on 4 vCPUs (AMD EPYC).", "r²SCAN relaxation, 128 runs (166 atoms): 103 to 1,461 s each on 16 vCPUs (AMD EPYC, Intel Xeon).", "HSE06 single point, 4 runs (166 atoms): 423 to 511 s each on 16 vCPUs (AMD EPYC)."]}